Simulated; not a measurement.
{"case": "H as an interstitial at the interface of NiGe(001) on Ge(001)", "method": "The results below are calculated by density functional theory, and not measured. Each follows the name of its functional. The learned potential PET-MAD relaxed 357 starting structures. From its lowest, the roomiest holes, forms found in other regions and displacements of the best, r²SCAN in our DFT code (PAW, 500 eV, Gaussian smearing of 0.1 eV) relaxed 32 to 0.02 eV/Å on a shifted 3×2 k-mesh, and gave the listed sites' values on 5×4. The slab has a dipole correction. Its two ends are held, at the distance that PET-MAD's relaxation or else the clean cell gave, unless r²SCAN's stress across it was over 0.3 GPa and so reset that. HSE06, also in our DFT code, ran on the whole cell at r²SCAN's structures. Its value is its difference from r²SCAN on 2×2, added to r²SCAN's. Taking that on 2×2 with another shift instead moves the energies and shifts that are given by up to 0.05 eV. For 3 of HSE06's sites our DFT code warned that a state with a gap or unpaired electrons might lie lower, which wasn't pursued. Band edges are the bulk crystal's in the same functional, placed in the cell by the potential at its atoms. A site has spin only where a moment is given. Nothing has spin–orbit coupling.", "check_against_measurements": "This method failed its check against measurements: r²SCAN missed 14 segregation and partition energies at silicides and germanides by 0.46 eV (root mean square), against 0.28 eV for guessing zero, though nearly all of those rest on one study each and about half weren't at equilibrium. Its shifts at the lowest site missed 22 measured changes in the effective barrier, mostly at unknown densities of dopant, by 0.26 eV, against 0.29 eV for guessing no change, and had the right sign for only 11 of the 15 that were 0.1 eV or more. No measurement tested the segregation energy from the semiconductor's interior, which site is lowest, the barriers themselves, or any value in HSE06 or at the lower density.", "numerical_checks": "In 24 cases at contacts, r²SCAN single points in VASP came within 0.08 eV of our DFT code's for one segregation energy each and any shift, and a finer k-mesh moved those by up to 0.04 eV. A longer search found no lower site for that energy but for a form of Se in Si that only a dense sheet can take. A slab thinner by a fifth moved four dopants' energies at one contact by up to 0.07 eV from the semiconductor's interior and 0.13 eV from the metal's.", "limits": "This is one ordered interface at 0 K, with one dopant atom in each cell. It has no steps, dislocations, vacancies, clusters or second phases, which can dominate a real sample, and nothing tests whether so much of the dopant would dissolve.", "interface": "Calculated figures here are r²SCAN's, unless another method is named. NiGe (MnP type, space group Pnma, with a = 5.31, b = 3.45 and c = 5.80 Å before straining) is laid with its (001) face on Ge(001), and its [2 1 0] direction along the semiconductor's [0 1 0]. The semiconductor has r²SCAN's own lattice, and the contact is strained to fit it, by +1.7% along that direction and +3.8% across it, with a shear strain of 0.8%. That leaves it under a mean tension of 3.8 GPa, which a relaxed film lacks. That stress lowers a dopant's energy inside the contact by about 0.12 eV for each 5 Å³ that it adds, and does the opposite for one that shrinks the crystal. This orientation was picked because it fits a small cell, and needn't be the one in which a real film grows. The Ge ends in a plane of 5 Ge (a whole one has 6), with 1 bond between those atoms. The next plane has 1 Ni, and the one over it 1 Ge. At the interface, 1 Ni lies off the contact's own sites, and is counted with it. The bonds from the semiconductor to the contact, up to 1.2 times the sum of the covalent radii, are 7 Ge–Ni of 2.35 to 2.53 Å and 5 Ge–Ge of 2.43 to 2.80 Å. The slab has 30 Å of the semiconductor under 17 Å of the contact. The contact's far face is held on the strained crystal's sites, and is bare. Hydrogen closes every bond of the semiconductor's far face. In r²SCAN the Fermi level lies in or close to the valence band, so carriers bend the bands, by 0.06 eV between a depth of 8 Å and where the barrier is read. A test of whether the clean slab would keep a magnetic moment gave no result. The learned potential PET-MAD searched over where each crystal ends and how the two lie, with single atoms of Ni and Ge added or removed, and r²SCAN relaxed 10 of its lowest structures. The lowest of those was taken. Short anneals with that potential then found no lower arrangement of the same atoms. The search may have missed a lower structure, and kept only abrupt ones, so any mixing or further reaction of the two crystals is left out. The structure wasn't compared with a measured one.", "definitions": "The segregation energy is that of the cell with H on the lowest site found at the interface, less that with it on the lowest found in one side's interior, both as an interstitial. It is negative where the dopant prefers the interface, which reaches from about 3.7 Å under the boundary to 3.6 Å over it. The boundary is the height at which Ge, below, meets NiGe. The energies in sites count from that lowest site at the interface. Every cell is neutral and has one dopant, so in an interior too the dopants form a sheet. Its carriers can pass to the other side, 1 to 2 nm away, so that reference isn't a bulk crystal's at a set Fermi level. The shift is the doped cell's barrier for electrons less the clean cell's, from the electrostatic potential at the deep atoms of each side, so that it includes any band bending in the first 1 to 2 nm. The barrier for holes changes by as much the other way. A barrier lies between the Fermi level and a band edge of bulk Ge, and is negative where the Fermi level is in that band. H was also tried in place of Ge or Ni, with DFT only where the potential put that near the lowest. Sites that replace different atoms are compared at the chemical potentials that the crystals Ge and NiGe set.", "warnings": ["HSE06 had a coarse k-mesh here, on which other contacts' shifts were up to about 0.1 eV off.", "In r²SCAN the fit leaves NiGe under a mean tension of 3.8 GPa, which can move a misfitting dopant's energy there by tenths of an eV from a relaxed film's.", "There is no value at a lower density, so how far the results are from a lone dopant's is untested.", "Some of these results are doubtful; see the notes after them."], "dopant_density_in_1e14_per_cm2": 1.03, "segregation_energy_eV": {"from the interior of Ge": {"r2SCAN": -1.65, "HSE06": -1.71}, "from the interior of NiGe": {"r2SCAN": -0.84, "HSE06": -0.83}}, "electron_barrier_shift_eV": {"r2SCAN": 0.0, "HSE06": -0.01}, "lowest_site_at_the_interface": {"relaxed_in": "r2SCAN", "place": "the interface", "sort": "as an interstitial", "height_over_the_boundary_A": 1.4, "neighbours": "2 Ni at 1.60 to 1.64 Å"}, "partition_energy_eV": {"inside NiGe less inside Ge": {"r2SCAN": -0.81, "HSE06": -0.88}}, "barriers_eV": {"r2SCAN": {"clean": {"for electrons": 0.38, "for holes": -0.03}, "doped": {"for electrons": 0.38, "for holes": -0.03}}, "HSE06": {"clean": {"for electrons": 0.73, "for holes": 0.01}, "doped": {"for electrons": 0.72, "for holes": 0.02}}}, "sites": [{"relaxed_in": "r2SCAN", "place": "the interior of Ge", "sort": "as an interstitial", "height_over_the_boundary_A": -16.5, "neighbours": "2 Ge at 1.67 Å", "counts_as_the_interface": false, "energy_eV": {"r2SCAN": 1.65, "HSE06": 1.71}, "raises_the_upper_ends_levels_against_the_lowers_by_eV": {"r2SCAN": 0.61}}, {"relaxed_in": "r2SCAN", "place": "the interface", "sort": "as an interstitial", "height_over_the_boundary_A": 0.1, "neighbours": "2 Ni at 1.62 to 1.64 Å", "counts_as_the_interface": true, "energy_eV": {"r2SCAN": 0.08}, "electron_barrier_shift_eV": {"r2SCAN": 0.0}}, {"relaxed_in": "r2SCAN", "place": "the interface", "sort": "as an interstitial", "height_over_the_boundary_A": 0.4, "neighbours": "1 Ni at 1.59 Å and 1 Ge at 1.75 Å", "counts_as_the_interface": true, "energy_eV": {"r2SCAN": 0.07}, "electron_barrier_shift_eV": {"r2SCAN": 0.0}}, {"relaxed_in": "r2SCAN", "place": "the interface", "sort": "as an interstitial", "height_over_the_boundary_A": 0.6, "neighbours": "1 Ni at 1.60 Å and 1 Ge at 1.76 Å", "counts_as_the_interface": true, "energy_eV": {"r2SCAN": 0.04, "HSE06": -0.02}, "electron_barrier_shift_eV": {"r2SCAN": 0.0, "HSE06": -0.01}}, {"relaxed_in": "r2SCAN", "place": "the interface", "sort": "as an interstitial", "height_over_the_boundary_A": 1.4, "neighbours": "2 Ni at 1.60 to 1.64 Å", "counts_as_the_interface": true, "energy_eV": {"r2SCAN": 0.0, "HSE06": 0.0}, "electron_barrier_shift_eV": {"r2SCAN": 0.0, "HSE06": -0.01}}, {"relaxed_in": "r2SCAN", "place": "the interior of NiGe", "sort": "as an interstitial", "height_over_the_boundary_A": 8.7, "neighbours": "3 Ni at 1.63 to 1.87 Å", "counts_as_the_interface": false, "energy_eV": {"r2SCAN": 0.84, "HSE06": 0.83}}, {"relaxed_in": "r2SCAN", "place": "the interior of NiGe", "sort": "as an interstitial", "height_over_the_boundary_A": 8.8, "neighbours": "2 Ni at 1.61 to 1.67 Å", "counts_as_the_interface": false, "energy_eV": {"r2SCAN": 0.89}}], "change_in_an_electrons_potential_energy": {"about": "In r²SCAN, with the dopant on that lowest site: the median over the other atoms in slices of 4 Å, against the deep atoms of Ge.", "height_over_the_boundary_A": [-29, -26, -21, -18, -14, -10, -6, -2, 2, 6, 10, 14, 17], "eV": [0.0, 0.0, 0.0, 0.0, 0.0, 0.0, 0.0, 0.0, -0.02, 0.0, 0.0, 0.0, 0.0]}, "structures": {"about": "Cartesian positions in Å, both relaxed in r²SCAN. The doped one has the lowest site at the interface, and began from PET-MAD's relaxed structure. Atoms count from 1.", "cell": [[4.013, 8.0261, 0.0], [-8.0261, 8.0261, 0.0], [0.0, 0.0, 61.3944]], "boundary_z": 37.74, "held_atoms": [1, 2, 8, 9, 15, 16, 22, 23, 29, 30, 36, 37, 43, 44, 45, 46, 47, 48, 49, 50, 51, 52, 53, 54, 198, 199, 200, 201, 214, 215, 216, 217, 230, 231, 232, 233, 246, 247, 248, 249, 262, 263, 264, 265], "clean": ["Ge -0.010 2.310 7.882", "Ge -2.016 13.998 9.213", "Ge -6.029 7.983 10.627", "Ge -0.009 12.046 12.042", "Ge -4.022 6.026 13.460", "Ge 1.998 10.033 14.879", "Ge -2.014 4.014 16.298", "Ge -0.009 6.323 7.883", "Ge -6.029 9.985 9.212", "Ge -6.029 11.995 10.627", "Ge -4.022 8.033 12.042", "Ge -4.022 10.040 13.460", "Ge -2.015 6.020 14.878", "Ge -2.014 8.026 16.297", "Ge -0.010 10.336 7.882", "Ge 1.997 5.971 9.213", "Ge 1.997 7.983 10.627", "Ge -4.022 12.046 12.042", "Ge -4.022 14.052 13.460", "Ge -2.015 10.033 14.879", "Ge -2.014 12.040 16.298", "Ge -4.023 6.323 7.883", "Ge 1.997 9.985 9.212", "Ge -2.016 3.969 10.627", "Ge 4.004 8.033 12.042", "Ge -0.009 2.014 13.460", "Ge -2.015 14.046 14.878", "Ge -6.028 8.026 16.297", "Ge -4.023 10.336 7.882", "Ge -2.016 5.972 9.213", "Ge -2.016 7.983 10.627", "Ge -0.009 4.020 12.042", "Ge -0.009 6.026 13.460", "Ge -6.028 10.033 14.879", "Ge 1.999 4.014 16.298", "Ge -4.023 14.349 7.883", "Ge -2.016 9.985 9.213", "Ge -2.016 11.995 10.627", "Ge -0.009 8.033 12.042", "Ge -0.009 10.040 13.460", "Ge 1.998 6.020 14.878", "Ge 1.999 8.026 16.297", "H -0.009 3.816 7.617", "H -0.009 1.657 6.500", "H -0.009 5.671 6.500", "H -0.009 7.829 7.618", "H -0.009 11.842 7.617", "H -0.010 9.683 6.500", "H -4.023 7.829 7.619", "H -4.023 5.671 6.500", "H -4.023 11.842 7.617", "H -4.022 9.683 6.500", "H -4.022 13.697 6.500", "H -4.022 15.855 7.619", "Ge 4.005 8.026 17.717", "Ge -0.008 2.006 19.136", "Ge -2.013 14.047 20.558", "Ge -6.026 8.028 21.979", "Ge -0.006 12.037 23.392", "Ge -4.023 6.017 24.809", "Ge 2.003 10.033 26.246", "Ge -2.017 4.018 27.666", "Ge 4.008 8.020 29.077", "Ge -0.008 4.014 17.718", "Ge -0.007 6.021 19.138", "Ge -6.027 10.032 20.555", "Ge 2.000 4.011 21.974", "Ge -4.019 8.030 23.399", "Ge -4.017 10.037 24.821", "Ge -2.018 6.011 26.226", "Ge -2.010 8.018 27.635", "Ge -0.011 4.024 29.090", "Ge -0.007 8.026 17.716", "Ge -0.007 10.032 19.135", "Ge 2.000 6.021 20.558", "Ge 2.001 8.027 21.979", "Ge -4.018 12.037 23.392", "Ge -4.019 14.041 24.811", "Ge -2.006 10.039 26.237", "Ge -2.008 12.048 27.661", "Ge -0.006 7.999 29.053", "Ge -0.008 12.040 17.718", "Ge -4.020 6.021 19.138", "Ge 1.999 10.032 20.556", "Ge -2.013 4.013 21.973", "Ge 4.007 8.028 23.401", "Ge -0.005 2.011 24.821", "Ge -2.014 14.047 26.232", "Ge -6.029 8.028 27.648", "Ge -0.009 12.045 29.094", "Ge -4.021 8.026 17.716", "Ge -4.020 10.032 19.136", "Ge -2.013 6.022 20.557", "Ge -2.012 8.028 21.979", "Ge -0.007 4.011 23.392", "Ge -0.006 6.014 24.814", "Ge -6.025 10.042 26.243", "Ge 2.004 4.020 27.674", "Ge -4.014 8.033 29.049", "Ge -4.021 12.040 17.718", "Ge -4.020 14.047 19.138", "Ge -2.013 10.031 20.554", "Ge -2.012 12.036 21.973", "Ge -0.005 8.026 23.400", "Ge -0.001 10.035 24.819", "Ge 2.002 6.010 26.231", "Ge 2.007 8.012 27.649", "Ge -4.007 12.050 29.091", "Ge -0.029 2.004 30.486", "Ge -5.980 6.053 31.944", "Ge -6.013 8.086 33.363", "Ge -0.015 12.008 34.835", "Ge -4.318 6.027 36.215", "Ge -1.775 1.861 37.879", "Ge -0.001 6.028 30.527", "Ge -6.032 10.030 31.873", "Ge -6.010 12.011 33.302", "Ge -4.066 8.114 34.875", "Ge -3.799 10.168 36.271", "Ge -2.203 6.168 37.468", "Ge -0.026 9.993 30.462", "Ge 2.022 6.033 31.941", "Ge 2.013 8.049 33.367", "Ge -3.920 12.004 34.624", "Ge -4.042 14.004 36.000", "Ge -1.210 8.295 38.191", "Ge -4.005 6.053 30.491", "Ge 1.957 10.012 31.889", "Ge -2.095 3.999 33.280", "Ge 0.011 0.078 34.796", "Ge 0.062 2.116 36.225", "Ge -2.339 13.780 37.760", "Ge -4.012 10.023 30.482", "Ge -2.023 6.055 31.944", "Ge -2.030 8.030 33.438", "Ge -0.078 3.945 34.606", "Ge -0.122 5.911 36.032", "Ge -5.926 10.801 37.437", "Ge -3.991 14.055 30.525", "Ge -2.008 9.978 31.908", "Ge -1.925 12.002 33.270", "Ge 0.029 8.058 34.825", "Ge 0.100 10.015 36.417", "Ge 1.967 5.280 37.155", "Ni 3.095 8.634 39.692", "Ni -2.247 2.904 40.124", "Ge -6.598 7.987 39.125", "Ge 0.147 2.423 40.828", "Ni -6.157 7.175 42.435", "Ni 0.615 1.540 43.161", "Ge 3.528 7.800 41.950", "Ge -1.731 2.178 43.676", "Ni -3.094 5.468 39.695", "Ni -4.514 8.011 40.343", "Ge -0.934 4.591 39.093", "Ge -2.271 7.292 40.908", "Ni -0.583 3.901 42.495", "Ni -1.793 6.332 43.163", "Ge -2.844 4.540 41.877", "Ge -4.094 7.042 43.650", "Ni -5.825 10.209 39.711", "Ni 1.047 4.676 40.367", "Ge -3.565 9.885 39.184", "Ge -4.652 12.094 40.720", "Ni -2.970 8.851 42.465", "Ni -4.157 11.220 43.079", "Ge -5.332 9.458 41.956", "Ge 1.522 3.786 43.652", "Ni -0.166 7.017 39.842", "Ni -1.299 9.533 40.287", "Ge 2.096 6.549 39.221", "Ge 0.980 8.781 40.874", "Ni 2.642 5.521 42.463", "Ni 1.432 7.948 43.144", "Ge 0.300 6.140 42.010", "Ge -0.908 8.626 43.668", "Ni -2.519 12.136 39.567", "Ni -3.809 14.332 40.331", "Ge -0.286 11.487 39.075", "Ge -5.300 5.755 40.758", "Ni 0.206 10.371 42.417", "Ni -0.932 12.802 43.074", "Ge -2.099 11.117 41.816", "Ge -3.275 13.448 43.619", "Ni -1.884 10.416 37.726", "Ni 3.061 8.699 45.282", "Ni -2.165 3.082 45.933", "Ge -6.627 8.052 44.729", "Ge 0.183 2.424 46.475", "Ni -6.181 7.171 48.081", "Ni 3.070 8.724 50.904", "Ni -2.142 3.105 51.550", "Ni 0.638 1.543 48.737", "Ge -6.627 8.059 50.345", "Ge 3.517 7.818 47.536", "Ge -1.704 2.207 49.292", "Ge 0.184 2.464 52.121", "Ni -6.194 7.193 53.686", "Ni 0.628 1.575 54.348", "Ge 3.508 7.854 53.140", "Ge -1.709 2.236 54.894", "Ni -3.357 5.512 45.270", "Ni -4.542 7.932 45.917", "Ge -1.025 4.827 44.752", "Ge -2.215 7.261 46.469", "Ni -0.576 3.951 48.074", "Ni -3.350 5.516 50.901", "Ni -4.549 7.921 51.549", "Ni -1.767 6.363 48.730", "Ge -1.012 4.848 50.339", "Ge -2.912 4.620 47.529", "Ge -4.103 7.032 49.290", "Ge -2.223 7.279 52.121", "Ni -0.576 3.983 53.686", "Ni -1.780 6.391 54.348", "Ge -2.913 4.644 53.140", "Ge -4.117 7.052 54.894", "Ni -5.758 10.323 45.279", "Ni 1.064 4.686 45.925", "Ge -3.416 9.699 44.712", "Ge -4.613 12.070 46.474", "Ni -2.968 8.778 48.080", "Ni -5.760 10.331 50.900", "Ni 1.063 4.710 51.545", "Ni -4.176 11.183 48.739", "Ge -3.416 9.666 50.344", "Ge -5.306 9.434 47.540", "Ge 1.505 3.814 49.286", "Ge -4.633 12.093 52.121", "Ni -2.984 8.799 53.686", "Ni -4.188 11.206 54.348", "Ge -5.321 9.460 53.140", "Ge 1.501 3.841 54.894", "Ni -0.138 7.110 45.266", "Ni -1.343 9.529 45.934", "Ge 2.203 6.430 44.733", "Ge 0.986 8.853 46.480", "Ni 2.644 5.560 48.079", "Ni -0.140 7.118 50.902", "Ni -1.339 9.524 51.554", "Ni 1.440 7.960 48.741", "Ge 2.201 6.451 50.345", "Ge 0.308 6.215 47.530", "Ge -0.897 8.635 49.294", "Ge 0.986 8.884 52.121", "Ni 2.635 5.588 53.686", "Ni 1.431 7.996 54.348", "Ge 0.297 6.249 53.140", "Ge -0.906 8.657 54.894", "Ni -2.541 11.950 45.259", "Ni -3.741 14.330 45.918", "Ge -0.218 11.276 44.697", "Ge -5.419 5.657 46.475", "Ni 0.235 10.379 48.083", "Ni -2.546 11.936 50.901", "Ni -3.749 14.340 51.548", "Ni -0.966 12.791 48.741", "Ge -0.207 11.271 50.343", "Ge -2.100 11.050 47.533", "Ge -3.305 13.451 49.292", "Ge -5.433 5.674 52.121", "Ni 0.227 10.404 53.686", "Ni -0.977 12.812 54.348", "Ge -2.110 11.065 53.140", "Ge -3.314 13.473 54.894"], "doped": ["Ge -0.010 2.310 7.863", "Ge -2.016 13.998 9.193", "Ge -6.028 7.983 10.606", "Ge -0.008 12.045 12.020", "Ge -4.021 6.025 13.437", "Ge 1.999 10.032 14.855", "Ge -2.013 4.012 16.273", "Ge -0.009 6.323 7.863", "Ge -6.029 9.985 9.193", "Ge -6.028 11.996 10.606", "Ge -4.021 8.032 12.021", "Ge -4.021 10.039 13.438", "Ge -2.014 6.018 14.854", "Ge -2.013 8.024 16.272", "Ge -0.010 10.336 7.863", "Ge 1.997 5.972 9.193", "Ge 1.998 7.983 10.607", "Ge -4.021 12.045 12.020", "Ge -4.021 14.051 13.437", "Ge -2.014 10.032 14.855", "Ge -2.013 12.038 16.273", "Ge -4.023 6.323 7.863", "Ge 1.997 9.985 9.193", "Ge -2.015 3.969 10.606", "Ge 4.005 8.032 12.021", "Ge -0.008 2.013 13.437", "Ge -2.014 14.044 14.855", "Ge -6.027 8.024 16.272", "Ge -4.023 10.336 7.863", "Ge -2.016 5.972 9.193", "Ge -2.015 7.983 10.607", "Ge -0.008 4.019 12.020", "Ge -0.008 6.025 13.437", "Ge -6.027 10.032 14.855", "Ge 2.000 4.012 16.274", "Ge -4.023 14.349 7.864", "Ge -2.016 9.985 9.193", "Ge -2.015 11.996 10.606", "Ge -0.008 8.032 12.021", "Ge -0.008 10.039 13.438", "Ge 1.999 6.018 14.855", "Ge 2.000 8.024 16.272", "H -0.009 3.816 7.598", "H -0.009 1.657 6.481", "H -0.009 5.671 6.481", "H -0.009 7.829 7.599", "H -0.009 11.842 7.598", "H -0.010 9.683 6.480", "H -4.023 7.829 7.599", "H -4.023 5.671 6.481", "H -4.023 11.842 7.598", "H -4.022 9.683 6.481", "H -4.022 13.697 6.481", "H -4.022 15.855 7.600", "Ge 4.006 8.024 17.691", "Ge -0.007 2.004 19.109", "Ge -2.012 14.044 20.530", "Ge -6.025 8.025 21.949", "Ge -0.005 12.034 23.362", "Ge -4.022 6.014 24.778", "Ge 2.004 10.029 26.214", "Ge -2.016 4.014 27.633", "Ge 4.009 8.014 29.042", "Ge -0.007 4.012 17.692", "Ge -0.006 6.019 19.110", "Ge -6.026 10.029 20.526", "Ge 2.001 4.008 21.945", "Ge -4.018 8.026 23.368", "Ge -4.016 10.033 24.790", "Ge -2.017 6.007 26.194", "Ge -2.009 8.013 27.602", "Ge -0.010 4.020 29.056", "Ge -0.006 8.024 17.690", "Ge -0.006 10.030 19.108", "Ge 2.001 6.018 20.530", "Ge 2.002 8.024 21.950", "Ge -4.017 12.033 23.362", "Ge -4.018 14.038 24.780", "Ge -2.005 10.035 26.206", "Ge -2.007 12.043 27.628", "Ge -0.006 7.994 29.019", "Ge -0.007 12.038 17.692", "Ge -4.019 6.019 19.110", "Ge 2.000 10.029 20.527", "Ge -2.012 4.010 21.944", "Ge 4.008 8.025 23.370", "Ge -0.004 2.007 24.790", "Ge -2.013 14.042 26.199", "Ge -6.028 8.023 27.615", "Ge -0.009 12.040 29.061", "Ge -4.020 8.024 17.690", "Ge -4.019 10.030 19.108", "Ge -2.012 6.019 20.529", "Ge -2.011 8.025 21.950", "Ge -0.006 4.007 23.362", "Ge -0.005 6.010 24.782", "Ge -6.024 10.037 26.211", "Ge 2.005 4.015 27.641", "Ge -4.013 8.027 29.015", "Ge -4.020 12.038 17.692", "Ge -4.019 14.044 19.111", "Ge -2.012 10.028 20.526", "Ge -2.012 12.033 21.944", "Ge -0.004 8.023 23.370", "Ge 0.000 10.032 24.787", "Ge 2.003 6.006 26.198", "Ge 2.007 8.007 27.615", "Ge -4.006 12.044 29.058", "Ge -0.028 1.999 30.448", "Ge -5.981 6.050 31.911", "Ge -6.017 8.083 33.331", "Ge -0.017 11.998 34.796", "Ge -4.311 6.018 36.170", "Ge -1.777 1.895 37.868", "Ge -0.001 6.022 30.493", "Ge -6.032 10.023 31.835", "Ge -6.008 12.002 33.262", "Ge -4.066 8.108 34.836", "Ge -3.797 10.158 36.240", "Ge -2.177 6.188 37.388", "Ge -0.024 9.988 30.427", "Ge 2.023 6.027 31.907", "Ge 2.017 8.045 33.330", "Ge -3.921 11.990 34.587", "Ge -4.043 13.991 35.960", "Ge -1.177 8.315 38.142", "Ge -4.004 6.049 30.459", "Ge 1.960 10.008 31.852", "Ge -2.093 3.993 33.245", "Ge 0.008 0.074 34.768", "Ge 0.055 2.115 36.196", "Ge -2.344 13.778 37.715", "Ge -4.010 10.017 30.447", "Ge -2.022 6.050 31.910", "Ge -2.027 8.024 33.403", "Ge -0.075 3.935 34.568", "Ge -0.086 5.905 35.986", "Ge -5.924 10.785 37.401", "Ge -3.990 14.050 30.490", "Ge -2.006 9.972 31.872", "Ge -1.927 11.996 33.232", "Ge 0.035 8.062 34.790", "Ge 0.108 10.013 36.392", "Ge 1.980 5.266 37.132", "Ni 3.083 8.633 39.669", "Ni -2.267 2.957 40.102", "Ge -6.631 8.002 39.077", "Ge 0.142 2.434 40.799", "Ni -6.154 7.190 42.434", "Ni 0.622 1.546 43.140", "Ge 3.531 7.813 41.927", "Ge -1.724 2.190 43.663", "Ni -3.188 5.631 39.646", "Ni -4.482 7.941 40.294", "Ge -0.983 4.674 39.094", "Ge -2.179 7.303 40.966", "Ni -0.586 3.911 42.473", "Ni -1.787 6.341 43.181", "Ge -2.854 4.579 41.845", "Ge -4.096 7.043 43.660", "Ni -5.824 10.190 39.673", "Ni 1.017 4.696 40.352", "Ge -3.562 9.907 39.180", "Ge -4.677 12.105 40.692", "Ni -2.985 8.854 42.453", "Ni -4.168 11.217 43.057", "Ge -5.331 9.451 41.911", "Ge 1.519 3.789 43.636", "Ni -0.143 7.056 39.810", "Ni -1.309 9.545 40.255", "Ge 2.116 6.529 39.202", "Ge 0.986 8.820 40.854", "Ni 2.637 5.529 42.450", "Ni 1.436 7.961 43.126", "Ge 0.297 6.157 41.997", "Ge -0.903 8.641 43.662", "Ni -2.531 12.143 39.543", "Ni -3.788 14.347 40.316", "Ge -0.296 11.537 39.043", "Ge -5.365 5.700 40.828", "Ni 0.211 10.392 42.403", "Ni -0.940 12.800 43.085", "Ge -2.105 11.106 41.810", "Ge -3.285 13.451 43.612", "Ni -1.890 10.427 37.702", "Ni 3.060 8.708 45.271", "Ni -2.163 3.082 45.927", "Ge -6.627 8.062 44.720", "Ge 0.185 2.429 46.470", "Ni -6.180 7.176 48.077", "Ni 3.071 8.726 50.901", "Ni -2.142 3.106 51.545", "Ni 0.637 1.546 48.732", "Ge -6.627 8.061 50.342", "Ge 3.518 7.821 47.529", "Ge -1.705 2.209 49.289", "Ge 0.184 2.466 52.120", "Ni -6.194 7.193 53.686", "Ni 0.628 1.575 54.348", "Ge 3.508 7.854 53.140", "Ge -1.709 2.236 54.894", "Ni -3.353 5.512 45.269", "Ni -4.544 7.936 45.916", "Ge -1.018 4.822 44.745", "Ge -2.215 7.263 46.465", "Ni -0.577 3.952 48.069", "Ni -3.350 5.518 50.900", "Ni -4.550 7.923 51.546", "Ni -1.766 6.366 48.728", "Ge -1.012 4.850 50.337", "Ge -2.911 4.621 47.527", "Ge -4.102 7.034 49.287", "Ge -2.224 7.280 52.121", "Ni -0.576 3.983 53.686", "Ni -1.780 6.391 54.348", "Ge -2.913 4.644 53.140", "Ge -4.117 7.052 54.894", "Ni -5.761 10.330 45.271", "Ni 1.068 4.691 45.915", "Ge -3.426 9.705 44.702", "Ge -4.614 12.076 46.468", "Ni -2.968 8.782 48.074", "Ni -5.759 10.333 50.898", "Ni 1.064 4.712 51.542", "Ni -4.175 11.187 48.734", "Ge -3.417 9.668 50.340", "Ge -5.307 9.441 47.535", "Ge 1.505 3.817 49.283", "Ge -4.632 12.094 52.120", "Ni -2.984 8.799 53.686", "Ni -4.188 11.206 54.348", "Ge -5.321 9.460 53.140", "Ge 1.501 3.841 54.894", "Ni -0.139 7.114 45.256", "Ni -1.350 9.533 45.921", "Ge 2.201 6.440 44.720", "Ge 0.984 8.854 46.474", "Ni 2.644 5.564 48.074", "Ni -0.139 7.120 50.900", "Ni -1.339 9.525 51.549", "Ni 1.441 7.963 48.736", "Ge 2.201 6.454 50.343", "Ge 0.308 6.217 47.523", "Ge -0.897 8.636 49.291", "Ge 0.987 8.886 52.120", "Ni 2.635 5.588 53.686", "Ni 1.431 7.996 54.348", "Ge 0.297 6.249 53.140", "Ge -0.906 8.657 54.894", "Ni -2.543 11.954 45.253", "Ni -3.741 14.338 45.907", "Ge -0.215 11.275 44.694", "Ge -5.420 5.662 46.470", "Ni 0.234 10.380 48.076", "Ni -2.547 11.937 50.898", "Ni -3.749 14.343 51.545", "Ni -0.966 12.792 48.737", "Ge -0.207 11.272 50.340", "Ge -2.101 11.053 47.526", "Ge -3.305 13.455 49.289", "Ge -5.434 5.675 52.120", "Ni 0.227 10.404 53.686", "Ni -0.977 12.812 54.348", "Ge -2.110 11.065 53.140", "Ge -3.314 13.473 54.894", "H -3.958 6.983 39.117"]}, "notes_on_the_results": {"warnings": ["In r²SCAN the Fermi level of the clean and doped cells lies at or past a band edge of Ge. Carriers then limit the shift, which depends on the method's gap and the slab's thickness.", "In HSE06 the Fermi level of the clean and doped cells lies at or past a band edge of Ge. Carriers then limit the shift, which depends on the method's gap and the slab's thickness."]}, "run_times": ["r²SCAN relaxation in our DFT code, 31 runs (265 to 266 atoms): 631 to 1,854 s each on 32 vCPUs (AMD EPYC).", "search of the dopant's sites with the learned potential PET-MAD (265 atoms): 1,837 s on 16 vCPUs (AMD EPYC).", "r²SCAN single point in our DFT code, 11 runs (2 to 266 atoms): 5 to 650 s each on 16 vCPUs (AMD EPYC).", "run in our DFT code that needed a larger machine, 2 runs (266 atoms): 4,208 to 4,307 s each on 60 vCPUs (Intel Xeon).", "r²SCAN relaxation in our DFT code, 2 runs (266 atoms): 3,176 to 4,568 s each on 60 vCPUs (Intel Xeon).", "r²SCAN single point in our DFT code, 9 runs (265 to 266 atoms): 425 to 844 s each on 32 vCPUs (AMD EPYC).", "run in our DFT code that needed a larger machine (266 atoms): 1,548 s on 32 vCPUs (AMD EPYC).", "r²SCAN single point in our DFT code (266 atoms): 1,377 s on 60 vCPUs (Intel Xeon).", "HSE06 single point in our DFT code, 10 runs (265 to 266 atoms): 570 to 1,645 s each on 60 vCPUs (AMD EPYC, Intel Xeon).", "run in our DFT code that needed a larger machine (266 atoms): 818 s on 16 vCPUs (AMD EPYC).", "r²SCAN band edges of a bulk crystal in our DFT code, 2 runs (2 atoms): 6 to 7 s each on 16 vCPUs (AMD EPYC).", "HSE06 band edges of a bulk crystal in our DFT code (2 atoms): 9 s on 16 vCPUs (AMD EPYC)."]}